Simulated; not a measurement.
{"formula": "MgHgSe2", "space_group": "Pmn2_1", "property": "effective masses", "method": {"name": "r²SCAN+rVV10 without spin–orbit coupling or phonons, as the bare bands' conductivity masses, averaged over each edge's carriers at 300 K", "program": "The DFT code and BoltzTraP2 26.3.1", "known_error": "In our tests against HSE06 with spin–orbit coupling, r²SCAN's mean masses were 8% off for the electrons of 12 semiconductors and 13% off for the holes of nine, which were mostly too light."}, "notes": ["A carrier's mass is the harmonic mean over directions.", "The distance to the next band is the least at one k-point, among the states within 0.1 eV of the edge.", "Spin–orbit coupling on its heavy atoms can change the masses markedly.", "The remaining notes are on the crystal's structure and ground state.", "Without spin–orbit coupling, a narrow gap in r²SCAN+rVV10 of a compound of Sb, Te, Hg or Tl can be too wide as well as too narrow."], "structure": {"cell": {"a": 4.292, "b": 7.333, "c": 6.979}, "sites": [["Mg", "2a", 0, 0.0803, 0], ["Hg", "2a", 0, 0.4085, 0.4966], ["Se", "2a", 0, 0.0663, 0.3677], ["Se", "2a", 0, 0.4105, 0.8789]], "relaxed_in": "r²SCAN+rVV10", "starting_structure": "a calculated one from the Alexandria database"}, "values": {"electron_mass_mₑ": 0.13, "electron_masses_by_direction_mₑ": {"along a": 0.1, "along b": 0.14, "along c": 0.16}, "electron_density_of_states_mass_mₑ": 0.13, "effective_density_of_conduction_states_at_300_K_per_cm3": 1.1e+18, "conduction_bottom_at": "Γ", "distance_to_the_next_conduction_band_eV": 1.14, "hole_mass_mₑ": 0.51, "hole_masses_by_direction_mₑ": {"along a": 0.21, "along c": 1.4, "along b": 2.7}, "hole_density_of_states_mass_mₑ": 0.85, "effective_density_of_valence_states_at_300_K_per_cm3": 2e+19, "valence_top_at": "Γ", "distance_to_the_next_valence_band_eV": 0.19}, "ground_state": {"method": "r²SCAN+rVV10", "program": "dft", "energy_above_hull_meV_per_atom": 35, "magnetic_order": "none"}, "run_times": {"this_property": ["r²SCAN+rVV10 single point with band energies (8 atoms, 108 k-points, bands at 52 k-points): 27 s on 4 vCPUs (AMD EPYC).", "r²SCAN+rVV10 single point with band energies, 5 runs (8 atoms, 108 k-points): from 12 s (bands at 93 k-points) to 15 s (bands at 320 k-points) on 16 vCPUs (AMD EPYC), summing to 66 s.", "BoltzTraP2, band interpolation and Boltzmann transport (8 atoms, 4 bands, 480 irreducible k-points): 12 s on 4 vCPUs (AMD EPYC).", "Together these used 20 vCPU-minutes."]}}